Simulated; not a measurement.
{"formula": "MoTe2", "space_group": "R3m", "property": "point defect", "of": {"defect": "Tm on Mo's site"}, "method": {"name": "r²SCAN+rVV10 supercell at one k-point, searched from several starting structures in PBEsol, corrected for its size, and set against HSE06's band edges, with the 4f electrons of Tm held in the core, as many as Tm³⁺ has", "program": "VASP 6.6.1, with our DFT code for the band edges and the permittivity, and pydefect 0.10.1 for the correction", "known_error": "This sort of defect wasn't checked systematically, but donors' levels deeper than 0.1 eV were 0.4 eV from measured ones on average, and anion vacancies' 0.6 eV; any level at which the 4f shell of Tm gains or loses an electron is missing, and so is any charge that needs one; formation energies were 0.5 eV off for Schottky and Frenkel pairs, nearly all in halides, and a like calculation of neutral oxygen vacancies was 0.8 eV off."}, "notes": ["Charges from +1 to −1 were calculated, in a supercell of 48 atoms whose images lie 10.8 Å apart. There, at one mean-value k-point, away from Γ, VASP relaxed eight defect structures with PBEsol, and then, with r²SCAN+rVV10, the best at each charge that the defect held. A relaxation stops, often at its first step in the second functional, once it is predicted to gain under 4 meV more in the first or 8 meV in the second, and that gain is counted. One that runs out of steps may have up to 50 meV left. The size correction (after Kumagai and Oba) uses a static permittivity of 9 to 20 by axis.", "The 4f electrons of Tm are held in the core, so any band edge, level or trapping that they would bring is left out.", "The remaining notes are on the crystal's structure and ground state.", "Without spin–orbit coupling, a narrow gap in r²SCAN+rVV10 of a compound of Sb, Te, Hg or Tl can be too wide as well as too narrow."], "caution": "Some of these results are doubtful; see the notes after them.", "structure": {"cell": {"a": 3.546, "c": 21.336}, "sites": [["Mo", "3a", 0, 0, 0], ["Te", "3a", 0, 0, 0.2494], ["Te", "3a", 0, 0, 0.4174]], "relaxed_in": "r²SCAN+rVV10", "starting_structure": "a calculated one from the Alexandria database"}, "values": {"host_band_gap_eV": 1.25, "stable_charges": [0, -1], "further_charges_may_be_stable": true, "transition_levels": [{"charges": "0/-1", "above_valence_band_eV": null, "below_conduction_band_eV": null}], "formation_energy_with_fermi_level_at_valence_band_top_eV": {"0": 2.62, "-1": 2.85}, "formation_energy_with_fermi_level_in_mid_gap_eV": null, "growth_for_these_energies": {"favours_the_defect": "most", "chemical_potentials_from_elements_at_0_K_eV": {"Tm": -4.09, "Mo": -0.91}, "in_equilibrium_with": ["elemental Te", "solid Tm₂Te₃ from the Materials Project"]}, "unpaired_electrons_outside_4f_shells": {"0": 3, "-1": 2}}, "ground_state": {"method": "r²SCAN+rVV10", "program": "our DFT code", "energy_above_hull_meV_per_atom": 0, "magnetic_order": "none"}, "notes_on_the_results": {"notes": ["Aligned by the mean electrostatic potential, HSE06's valence-band top lies 0.22 eV below r²SCAN+rVV10's, and its conduction-band bottom 0.12 eV above r²SCAN+rVV10's, whose gap is 0.91 eV with the supercell's settings. These values leave out spin–orbit coupling, which narrows the ground state's gap by 0.02 eV. Unless it is said below, a deep level stays put while those edges move, so its depth changes by that edge's shift.", "At a charge of 0 the hole has a wide orbital made of the band's own states, so that hole's energy is counted from the valence-band top, and moves with it from r²SCAN to HSE06. It isn't clear whether one of its orbitals shifts with a band edge from r²SCAN to HSE06, which leaves its acceptor level (between 0.00 and 0.44 eV above the valence-band top) unsettled.", "At a charge of −1, with two unpaired electrons and 70% of the atoms' spin on five Mo, it has 6 Te at 2.89 Å, where Mo had 6 Te at 2.72 Å. At a charge of 0, with three unpaired electrons and 76% of the atoms' spin on six Mo, it has 6 Te at 2.91 Å, where Mo had 6 Te at 2.72 Å. At a charge of +1, it has 6 Te at 2.88 to 2.92 Å, where Mo had 6 Te at 2.72 Å.", "The following capture's numbers are only for information, and aren't settled, since a carrier has a wide orbital, which so small a cell confines. At a charge of 0 the defect can capture an electron from the conduction-band bottom, which frees 1.03 eV. The atoms then move, by 2.1 amu^½ Å in mass-weighted distance, and give 0.09 eV to phonons, so the emission peaks at 0.94 eV. By the forces that set off that motion, the phonons' mean energy is 12 meV, and so the Huang–Rhys factor is 7.6. That makes the band 0.08 eV wide at half its height in the cold, and 0.16 eV at 300 K. The two states' parabolas cross 2.4 eV up, which is the classical barrier to capture without light. Any error in HSE06's gap passes into these energies.", "The energy at a charge of +1 turns on whether one of its orbitals shifts with a band edge from r²SCAN to HSE06, so neither that nor its levels are settled. Whether a charge more positive than 0 is stable isn't known, since that turns on an energy that this method can't give.", "These numbers aren't settled, and are only for information. With the Fermi level at the valence-band top, the formation energy came out at 2.53 eV at a charge of +1. Counted from the valence-band top, the runs put the level (+1/0) at 0.10 eV and the level (0/−1) at 0.22 eV. In mid-gap the formation energy came out at 2.22 eV.", "No charge more negative than −1 was calculated, though it may reach one, so a level may be missing, and the formation energy too high. This Tm has three valence electrons fewer than the Mo that it replaces, so the defect could take electrons as far as a charge of −3, and may well have further acceptor levels. Each charge's spin was chosen in PBEsol, at a k-point that splits degenerate levels, so a higher one may be the true one. Only the nearest neighbours are listed, so longer bonds may be left out."]}, "run_times": {"this_property": ["Our DFT code, r²SCAN single point, 2 runs (3 atoms): 6 s (196 k-points) and 7 s (578 k-points) on 4 vCPUs (AMD EPYC).", "Our DFT code, r²SCAN single point with band energies, 3 runs (3 atoms): from 7 s (196 k-points, bands at 95 k-points) to 7 s (256 k-points, bands at 4 k-points) on 4 vCPUs (AMD EPYC), summing to 21 s.", "Our DFT code, HSE06 single point with band energies (3 atoms, 256 k-points, bands at 4 k-points): 49 s on 16 vCPUs (AMD EPYC).", "Our DFT code, r²SCAN DFPT Γ-point phonons, permittivity and Born charges with their ground state (3 atoms, 338 k-points, further k-points of its own for the field's response): 42 s on 4 vCPUs (AMD EPYC).", "pydefect, finite-size charge corrections, 9 runs: 2 to 3 s each on 4 vCPUs (AMD EPYC), summing to 24 s.", "Its runs, timed or not, include those on the perfect crystal, and any on an element, but not those behind its hull of competing phases."]}}